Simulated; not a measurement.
{"formula": "HgCrF6", "space_group": "P-1", "property": "effective masses", "method": {"name": "r²SCAN+U without spin–orbit coupling or phonons, as the bare bands' conductivity masses, averaged over each edge's carriers at 300 K", "program": "The DFT code and BoltzTraP2 26.3.1", "known_error": "We have no test on magnets or on bands as narrow as its electrons' and holes', whose masses depend strongly on the functional and the U, and whose real carriers often hop as small polarons."}, "notes": ["A carrier's mass is the harmonic mean over directions.", "The distance to the next band is the least at one k-point, among the states within 0.1 eV of the edge.", "A density-of-states mass is that of one band with both spins which would hold as many carriers.", "Spin–orbit coupling on its heavy atoms can change the masses markedly.", "The moments are held in their order, which a real crystal may have lost at 300 K. Another order, even of nearly the same energy, can halve or double a heavy mass.", "Values are capped at 50 mₑ. A heavier mass is only rough, and the interpolation's noise can make it far too light.", "These masses can depend strongly on the U, and with the same U two codes differed by a quarter in one of our tests. Real carriers in such a crystal may hop as small polarons, which are left out.", "Coordinates of k are in the reciprocal axes of the conventional cell.", "The remaining notes are on the crystal's structure and ground state.", "In our tests on five chlorides and bromides, the gap in r²SCAN with a U was up to 1.5 eV too narrow. We have tested no fluoride, whose gap may be several eV too narrow.", "r²SCAN+U can choose the wrong magnetic order, or give one to a crystal that really has none.", "With a U, an order of the d orbitals can distort a crystal far more than it really does."], "caution": "Some of these results are doubtful; see the notes after them.", "structure": {"cell": {"a": 5.074, "b": 5.075, "c": 5.599, "alpha": 92.51, "beta": 115.59, "gamma": 118.21}, "sites": [["Hg", "1a", 0, 0, 0], ["Cr", "1g", 0, 0.5, 0.5], ["F", "2i", 0.1583, 0.2928, 0.7132], ["F", "2i", 0.1578, 0.434, 0.2692], ["F", "2i", 0.4157, 0.8649, 0.7191]], "relaxed_in": "r²SCAN+U (U = 1 eV on Cr)", "starting_structure": "a measured one from the Crystallography Open Database"}, "values": {"electron_mass_mₑ": 22, "electron_masses_by_direction_mₑ": {"at 9° from the normal to the bc plane": 13, "at 6° from [01−1]": 19, "at 8° from [011]": "over 50"}, "electron_density_of_states_mass_mₑ": 12, "effective_density_of_conduction_states_at_300_K_per_cm3": 1e+21, "conduction_bottom_at": "zone-boundary point k = (0.5, 0, −0.5)", "distance_to_the_next_conduction_band_of_its_spin_eV": 1.82, "distance_to_the_conduction_bottom_of_the_other_spin_eV": 1.37, "hole_mass_mₑ": 3.8, "hole_masses_by_direction_mₑ": {"at 18° from [011]": 2.3, "at 21° from [1−11]": 4.2, "at 7° from the normal to the bc plane": 9.0}, "hole_density_of_states_mass_mₑ": 2.7, "effective_density_of_valence_states_at_300_K_per_cm3": 1.1e+20, "valence_top_at": "Γ", "distance_to_the_next_valence_band_of_its_spin_eV": 0.18, "distance_to_the_valence_top_of_the_other_spin_eV": 0.82}, "ground_state": {"method": "r²SCAN+U", "program": "dft", "energy_above_hull_meV_per_atom": 0, "magnetic_order": "ferromagnetic"}, "notes_on_the_results": {"notes": ["Electrons, whose edge lies at the zone-boundary point k = (0.5, 0, −0.5): 12.8 mₑ at 9° from the normal to the bc plane, 19.0 at 6° from [01−1] and 220 at 8° from [011], with a harmonic mean of 22.1. Their density-of-states mass, that of one band with both spins which would hold as many carriers as all their valleys do, is 11.6 mₑ. At the edge's own wavevector, the next band of its spin lies 2.64 eV higher. Among the states within 0.1 eV of the edge, that vertical distance falls to about 1.82 eV. The other spin's edge lies about 1.37 eV higher.", "The gap of these bands, 1.04 eV, is well under HSE06's, 2.92, but HSE06 can overstate the gaps of such compounds, so either may be the nearer.", "The remaining notes are on the crystal's structure and ground state.", "The crystal's relaxation began in space group R-3 with 8 atoms in the primitive cell, and didn't keep that symmetry."]}, "run_times": {"this_property": ["r²SCAN+U single point with band energies, 4 runs (8 atoms, 384 k-points, spin-polarised): from 19 s (bands at 320 k-points) to 23 s (bands at 260 k-points) on 16 vCPUs (Intel Xeon), summing to 85 s.", "BoltzTraP2, band interpolation and Boltzmann transport (8 atoms, 3 bands, 520 irreducible k-points): 6 s on 4 vCPUs (AMD EPYC).", "Together these used 23 vCPU-minutes."]}}